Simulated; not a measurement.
{"formula": "K5Bi2F12", "space_group": "C2/m", "property": "plasma frequency and Fermi velocity", "method": {"name": "r²SCAN", "program": "The DFT code and BoltzTraP2 26.3.1", "known_error": "In our tests on 28 metals, its plasma frequencies missed the measured ones by 13% in the median and were mostly too high, most of all in the magnets Fe and FeSn, at 1.7 and 2.6 times the measured."}, "notes": ["BoltzTraP2 interpolated the bands from 1370 irreducible k-points. The sums over the Fermi surface are at 300 K, without spin–orbit coupling. The plasma frequency is Drude's, unscreened. All electrons are taken to have one mean free path λ, which isn't calculated. Correlations that make electrons heavier are left out.", "These are the figures of the magnetic order that is given, and can change much with that order.", "The remaining notes are on the crystal's structure and ground state.", "Without a U, r²SCAN can turn an insulating oxide or halide with moments into a metal.", "r²SCAN can give a metal moments that are too large, or that the real one lacks, and can choose the wrong order."], "caution": "Some of these results are doubtful; see the notes after them.", "structure": {"cell": {"a": 13.117, "b": 8.11, "c": 6.528, "beta": 100.15}, "sites": [["K", "2a", 0, 0, 0], ["K", "4i", 0.2417, 0, 0.4773], ["K", "4i", 0.3587, 0, 0.979], ["Bi", "4h", 0, 0.2515, 0.5], ["F", "4i", 0.073, 0, 0.6494], ["F", "4i", 0.4636, 0, 0.6682], ["F", "8j", 0.1036, 0.2017, 0.2663], ["F", "8j", 0.1485, 0.3063, 0.7137]], "relaxed_in": "r²SCAN", "starting_structure": "a calculated one from the Alexandria database"}, "values": {"plasma_frequency_eV": 0.62, "rms_fermi_velocity_1e5_m_per_s": 1.12, "resistivity_times_mean_free_path_1e-16_ohm_m2": 156, "lowest_plasma_frequency_eV": 0.12, "highest_plasma_frequency_eV": 0.97, "resistivity_times_mean_free_path_along_best_axis_1e-16_ohm_m2": 68.2, "resistivity_times_mean_free_path_along_worst_axis_1e-16_ohm_m2": null, "spin_polarisation_of_current_percent": -52}, "ground_state": {"method": "r²SCAN", "program": "dft", "energy_above_hull_meV_per_atom": 74, "magnetic_order": "ferromagnetic", "kind_of_order_is_decided_in_this_method": false}, "notes_on_the_results": {"notes": ["The plasma frequency is 0.97 eV along b, 0.47 along a and 0.12 normal to the ab plane, with a root mean square of 0.62.", "The resistivity times λ is 68.2 × 10⁻¹⁶ Ω m² along b, 236 along a and 2600 normal to the ab plane, with a harmonic mean of 156. A product of over 999 isn't given as a value, since it is only rough, and the k-mesh's noise can make it far too low.", "The mean plasma frequency is 0.30 eV for the majority spin and 0.55 eV for the minority spin, which add in squares. In these sums the two spins have 0.10 and 0.12 states per eV and atom, with root-mean-square velocities of 0.81 and 1.33 × 10⁵ m/s. With one relaxation time, the current's spin polarisation is 52%, in favour of the minority spin.", "A plasma frequency under 0.2 eV may be mostly the k-mesh's noise.", "In this method it has few carriers, whose number rests on a slight overlap of the bands, so these figures are only rough.", "The remaining notes are on the crystal's structure and ground state.", "The magnetic order is undecided, since no order with opposed spins was tried.", "By the formula's charges, its Bi has a partly filled s shell, so in the real crystal those ions may split into two valences, and have no moments. In our tests the lowest forms of BaBiO₃, SrBiO₃ and BiO₂ had two Bi sites and no moments."]}, "run_times": {"this_property": ["r²SCAN single point with band energies, 9 runs (19 atoms, 288 k-points, spin-polarised): from 58 s (bands at 185 k-points) to 7.4 min (bands at 457 k-points) on 16 vCPUs (Intel Xeon), summing to 26 min.", "BoltzTraP2, band interpolation and Boltzmann transport, 4 runs (19 atoms, 4 bands): from 2 s (476 irreducible k-points) to 7 s (1,370 irreducible k-points) on 4 vCPUs (AMD EPYC), summing to 16 s.", "Together these used 6.9 vCPU-hours."]}}